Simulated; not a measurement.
{"formula": "Ti4Ta2Mo", "space_group": "P-1", "property": "relaxed structure and formation energy", "method": {"name": "r²SCAN", "program": "dft", "known_error": "On alloys and other crystals with few anions or none in our tests, it missed measured formation enthalpies by 0.05 eV per atom and volumes by 1.5% on average. Its competing phases and elements may have used any of our builds. Put on one zero, their energies agreed within 0.13 meV per atom in nine of ten, but about one magnetic run in fifty ended in another state."}, "notes": ["The values with spin–orbit coupling rest on a further run, with no atom moved. All the others leave it out.", "The hull is built from a list of measured and predicted phases of these elements, in the same method. Most of those were relaxed by a learned potential and then loosely by DFT, which in a few left the potential's cell as it was.", "In our tests the cohesive energies of 22 transition metals missed by 0.4 eV per atom on average, and a compound carries its elements' errors in proportion.", "The states at the Fermi level are averaged over about 0.1 eV.", "A label such as Ti1 counts that element's sites, in the structure's order.", "The formation energy is relative to ω-Ti (lower in r²SCAN than its usual form), bcc Ta and bcc Mo.", "Our list of phases has no other structure of this formula, so none was compared."], "values": {"formation_energy_eV_per_atom": 0.009, "energy_above_hull_meV_per_atom": 76, "cohesive_energy_eV_per_atom": 5.75, "band_gap_eV": 0.0, "states_at_fermi_level_per_eV_per_atom": 1.25, "unenhanced_sommerfeld_coefficient_mJ_per_K2_per_mol_of_atoms": 2.95, "density_g_per_cm3": 8.99, "volume_Å3_per_atom": 17.13, "magnetic_order": "none", "formation_energy_with_spin_orbit_eV_per_atom": 0.005, "band_gap_with_spin_orbit_eV": 0.0, "states_at_fermi_level_with_spin_orbit_per_eV_per_atom": 1.25, "dimensions_of_bonding": 3, "is_polar": false, "nearest_neighbours_Å": {"Ti–Mo": 2.63, "Ta–Mo": 2.73}, "neighbours": {"Ti1": "2 Mo at 2.63 and 3.24 Å, 4 Ta (2 at 2.83, 1 at 3.02 and 1 at 3.47 Å) and 7 Ti at 2.83 to 3.29 Å", "Ti2": "2 Mo at 2.67 and 3.29 Å, 7 Ti at 2.83 to 3.29 Å and 4 Ta at 2.87 to 3.21 Å", "Ta": "2 Mo at 2.73 and 3.32 Å, 8 Ti at 2.83 to 3.47 Å and 4 Ta (1 at 2.83, 2 at 2.87 and 1 at 3.33 Å)", "Mo": "8 Ti (4 at 2.63 to 2.67 and 4 at 3.24 to 3.29 Å), 4 Ta (2 at 2.73 and 2 at 3.32 Å) and 2 Mo at 2.87 Å"}, "lowest_mixture_of_other_formulas": [{"formula": "Ti", "share_of_atoms": 0.571}, {"formula": "Ta2Mo", "space_group": "I4/mmm", "share_of_atoms": 0.429, "formation_energy_eV_per_atom": -0.158, "structure_is_from": "Alexandria"}], "energy_above_that_mixture_meV_per_atom": 76}, "structure": {"cell": {"a": 2.869, "b": 6.969, "c": 7.05, "alpha": 117.13, "beta": 98.94, "gamma": 98.64}, "sites": [["Ti", "2i", 0.0798, 0.5895, 0.8602], ["Ti", "2i", 0.2248, 0.1446, 0.7265], ["Ta", "2i", 0.453, 0.721, 0.5774], ["Mo", "1a", 0, 0, 0]], "relaxed_in": "r²SCAN", "before_relaxation": {"source": "a calculated one from the Alexandria database", "space_group": "P-1", "cell": {"a": 2.875, "b": 6.988, "c": 7.042, "alpha": 117.36, "beta": 99.09, "gamma": 97.78}, "sites": [["Ti", "2i", 0.0976, 0.5905, 0.862], ["Ti", "2i", 0.2171, 0.144, 0.7265], ["Ta", "2i", 0.4494, 0.7194, 0.5734], ["Mo", "1a", 0, 0, 0]]}}, "notes_on_the_results": {"notes": ["DFT reaches this structure both by itself and after a learned potential has taken the relaxation's first steps. No distortion of lower symmetry was looked for, except any that an order of spins or orbitals brings, so the crystal may be unstable against one.", "No lower state came from starting with parallel or opposed spins."]}, "run_times": {"relaxation_and_ground_state": ["The learned potential PET-MAD, first guess at the structure, which DFT may not use (7 atoms): 19 s on 4 vCPUs (AMD EPYC).", "r²SCAN single point, 4 runs (7 atoms): from 18 s (90 k-points, spin-polarised) to 27 s (96 k-points, spin-polarised) on 4 vCPUs (AMD EPYC), summing to 84 s.", "r²SCAN single point, 17 runs: from 8 s (7 atoms, 300 k-points, spin-polarised, light settings) to 28 s (14 atoms, 180 k-points, spin-polarised, light settings) on 16 vCPUs, summing to 4.3 min.", "r²SCAN relaxation, 2 runs (7 atoms): 10 s (160 k-points, 5 steps) and 23 s (330 k-points, 9 steps) on 16 vCPUs (AMD EPYC).", "r²SCAN single point with band energies (7 atoms, 420 k-points, bands at 985 k-points): 36 s on 16 vCPUs (AMD EPYC).", "r²SCAN single point with density of states (7 atoms, 160 k-points, 1,280-point k-mesh for the density of states): 11 s on 16 vCPUs (AMD EPYC).", "r²SCAN+SOC single point with density of states (7 atoms, 160 k-points, 1,280-point k-mesh for the density of states): 43 s on 16 vCPUs (AMD EPYC).", "Together these used 1.8 vCPU-hours."]}}